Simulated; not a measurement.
{"formula": "LaY", "space_group": "P6_3/mmc", "property": "plasma frequency and Fermi velocity", "method": {"name": "r²SCAN", "program": "The DFT code and BoltzTraP2 26.3.1", "known_error": "In our tests on 28 metals, its plasma frequencies missed the measured ones by 13% in the median and were mostly too high, most of all in the magnets Fe and FeSn, at 1.7 and 2.6 times the measured."}, "notes": ["BoltzTraP2 interpolated the bands from 184 irreducible k-points. The sums over the Fermi surface are at 300 K, without spin–orbit coupling. The plasma frequency is Drude's, unscreened. All electrons are taken to have one mean free path λ, which isn't calculated. Correlations that make electrons heavier are left out.", "These are the figures of the magnetic order that is given, and can change much with that order.", "The remaining notes are on the crystal's structure and ground state.", "r²SCAN can give a metal moments that are too large, or that the real one lacks, and can choose the wrong order."], "structure": {"cell": {"a": 3.712, "c": 12.097}, "sites": [["La", "2c", "1/3", "2/3", 0.25], ["Y", "2a", 0, 0, 0]], "relaxed_in": "r²SCAN", "starting_structure": "a calculated one from the Alexandria database"}, "values": {"plasma_frequency_eV": 2.9, "rms_fermi_velocity_1e5_m_per_s": 3.3, "resistivity_times_mean_free_path_1e-16_ohm_m2": 20.6, "lowest_plasma_frequency_eV": 2.8, "highest_plasma_frequency_eV": 2.95, "resistivity_times_mean_free_path_along_best_axis_1e-16_ohm_m2": 20.1, "resistivity_times_mean_free_path_along_worst_axis_1e-16_ohm_m2": 20.8}, "ground_state": {"method": "r²SCAN", "program": "dft", "energy_above_hull_meV_per_atom": null, "magnetic_order": "antiferromagnetic"}, "notes_on_the_results": {"notes": ["The plasma frequency is 2.95 eV in the ab plane and 2.80 along c, with a root mean square of 2.90. On their own k-mesh, these sums have 1.06 states per eV and atom at the Fermi level.", "The resistivity times λ is 20.8 × 10⁻¹⁶ Ω m² in the ab plane and 20.1 along c, with a harmonic mean of 20.6."]}, "run_times": {"this_property": ["r²SCAN single point with band energies, 3 runs (4 atoms, 1,800 k-points, spin-polarised): from 3.5 min (bands at 69 k-points) to 10 min (bands at 320 k-points) on 4 vCPUs (Intel Xeon), summing to 17 min.", "BoltzTraP2, band interpolation and Boltzmann transport, 2 runs (4 atoms, 10 bands): 6 s (69 irreducible k-points) and 9 s (184 irreducible k-points) on 4 vCPUs (AMD EPYC).", "Together these used 70 vCPU-minutes."]}}